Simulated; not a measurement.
{"formula": "PbTiO3", "space_group": "P4mm", "property": "a dopant's or impurity's charge states, levels and formation energy", "of": {"defect": "interstitial Si"}, "series": ["Guests between the atoms in PbTiO3 (P4mm)", "Si between the atoms in different crystals"], "results": {"r²SCAN": {"method": {"name": "r²SCAN supercell at one k-point, searched from several starting structures in PBEsol, corrected for its size, and set against HSE06's band edges, with the energies of the states that are stable or nearly so from a larger supercell of 115 atoms", "program": "VASP 6.6.1 for the supercells and the alignment of the band edges, and our DFT code for the host's permittivities, gap in HSE06 and competing phases, with our own scripts for the search, the relaxations and the size correction", "known_error": "As it's run here, against 10 measured levels of interstitials (all in Si or Ge), this method was 0.08 eV off on average, or 7% of the gap (18% at worst), where guessing mid-gap is 27% off. Any that it didn't find in the gap (2) count as at its edge. That passed our mark. The tests of the method as it's run here weren't blind: the calculation, and our rules for which values count, were refined after results on those cases had been seen, though nothing was fitted to them. Formation energies were checked only for 8 interstitial 3d metals in Si, and were 0.43 eV (16%) from measured ones on average, and mostly too low.", "formation_energies": "They are VASP's, all lowered by 0.19 eV, which is our DFT code's difference from it on single points at a charge of +4, each with its own elements. That is because VASP's PAW files here are lighter."}, "values": {"host_band_gap_in_HSE06_eV": 3.06, "stable_charges": [4, 3], "further_charges_may_be_stable": true, "transition_levels": [{"charges": "+4/+3", "above_valence_band_eV": null, "below_conduction_band_eV": null}], "formation_energy_with_fermi_level_at_valence_band_top_eV": {"+4": -3.34, "+3": null}, "formation_energy_with_fermi_level_in_mid_gap_eV": 2.77, "growth_for_these_energies": {"favours_the_defect": "most", "chemical_potentials_from_elements_at_0_K_eV": {"Si": -3.77}, "in_equilibrium_with": ["elemental Pb", "solid PbSiO₃ from the Materials Project", "solid PbTi₃O₇ from the Materials Project"]}, "unpaired_electrons": {"+4": 0, "+3": 1}}, "bader_charges": {"method": "Bader's partition of r²SCAN's density in our DFT code, on VASP's structures and spins, in units of e. They are usually much smaller than formal charges.", "by_the_cell's_charge": {"+4": {"guest": 3.12, "nearest_neighbours": [{"element": "O", "count": 4, "mean_charge": -1.48, "in_the_perfect_crystal": -1.27}]}}}, "second_code": {"method": "Our DFT code repeated the stable states in r²SCAN as single points on VASP's structures and spins, with its own PAW files and its own energies of the elements. It then searched each for a lower electronic state, with the spin free and the atoms held. The structures, the band edges, any change in a larger supercell and any hydrogen-like estimate are taken from the first calculation, so those aren't checked. For a localised carrier only the closed shell at its structure was repeated, since its energy is taken from that.", "formation_energy_from_the_elements_in_mid_gap": {"dft_eV": -1.0, "difference_as_percent": -23.1}, "search_by_charge": {"+4": "It found no state more than 0.05 eV lower."}}}, "HSE06": {"method": {"name": "HSE06 supercell at one k-point, with the atoms relaxed from where r²SCAN left them after a search in PBEsol, and corrected for its size, with r²SCAN's changes of energy in a larger supercell of 115 atoms", "program": "Our DFT code, after the semilocal runs in VASP 6.6.1, with our own scripts for the search, the relaxations and the size correction", "known_error": "As it's run here, against 9 measured levels of interstitials (all in Si or Ge), this method was 0.13 eV off on average, or 12% of the gap (28% at worst), where guessing mid-gap is 26% off. Any that it didn't find in the gap (2) count as at its edge. That missed our pass mark, since it lacked over a fifth of the levels. It gave no value for 1 more. The tests of the method as it's run here weren't blind: the calculation, and our rules for which values count, were refined after results on those cases had been seen, though nothing was fitted to them."}, "values": {"host_band_gap_eV": 3.12, "stable_charges": null, "transition_levels": [{"charges": "+4/+3", "above_valence_band_eV": 2.26, "below_conduction_band_eV": 0.86}, {"charges": "+3/+2", "above_valence_band_eV": null, "below_conduction_band_eV": null}, {"charges": "+2/+1", "above_valence_band_eV": null, "below_conduction_band_eV": null}, {"charges": "+1/0", "above_valence_band_eV": null, "below_conduction_band_eV": null}], "capture_of_a_carrier": {"charge_before": 3, "captures": "hole", "zero_phonon_line_eV": 2.26, "relaxation_energy_eV": 0.93, "mean_phonon_energy_meV": 55, "huang_rhys_factor": 17.0, "classical_barrier_to_nonradiative_capture_eV": 0.47, "emission_peak_if_radiative_eV": 1.33, "emission_width_at_300_K_eV": 0.6}}}, "DD-RSH-CAM": {"method": {"name": "DD-RSH-CAM supercell at one k-point, with the atoms relaxed from where r²SCAN left them after a search in PBEsol, and corrected for its size, with r²SCAN's changes of energy in a larger supercell of 115 atoms", "program": "Our DFT code, after the semilocal runs in VASP 6.6.1, with our own scripts for the search, the relaxations and the size correction", "known_error": "As it's run here, against 9 measured levels of interstitials (all in Si or Ge), this method was 0.23 eV off on average, or 20% of the gap (54% at worst), and mostly too high, where guessing mid-gap is 26% off. Any that it didn't find in the gap (2) count as at its edge. That missed our pass mark, since it lacked over a fifth of the levels. It gave no value for 1 more. The tests of the method as it's run here weren't blind: the calculation, and our rules for which values count, were refined after results on those cases had been seen, though nothing was fitted to them."}, "values": {"host_band_gap_eV": 3.86, "stable_charges": null, "transition_levels": [{"charges": "+4/+3", "above_valence_band_eV": 2.55, "below_conduction_band_eV": 1.31}, {"charges": "+3/+1", "above_valence_band_eV": null, "below_conduction_band_eV": null}, {"charges": "+1/0", "above_valence_band_eV": null, "below_conduction_band_eV": null}], "capture_of_a_carrier": {"charge_before": 3, "captures": "hole", "zero_phonon_line_eV": 2.55, "relaxation_energy_eV": 1.01, "mean_phonon_energy_meV": 56, "huang_rhys_factor": 18.2, "classical_barrier_to_nonradiative_capture_eV": 0.58, "emission_peak_if_radiative_eV": 1.54, "emission_width_at_300_K_eV": 0.63}}}}, "formation_energy_from_the_elements_in_mid_gap": {"about": "The guest comes from its element at 0 K, and any atom that it replaces returns to its own, so no compound limits their chemical potentials. The Fermi level is in the middle of HSE06's gap, and each method has its own lowest charge there. The elements have r²SCAN's structures and magnetic orders in each method, but for weak moments and moves worth under 0.05 eV, and any change that r²SCAN found in a larger supercell is added in each. Unless it's noted otherwise, the r²SCAN and rev-vdW-DF2 values are VASP's, shifted by our DFT code's difference from it on single points in r²SCAN. The HSE06 value comes from the same code and supercells as its levels, with no dispersion forces. The rev-vdW-DF2 value comes from single points in VASP on r²SCAN's structures and spins, at each charge within 0.5 eV of the lowest in r²SCAN. HSE06's and rev-vdW-DF2's formation energies haven't been checked against measurements.", "r²SCAN": {"program": "VASP, shifted towards our DFT code", "charge": 4, "energy_eV": -1.0}, "HSE06": {"no_value": "It isn't settled in this method."}, "rev-vdW-DF2": {"program": "VASP, shifted towards our DFT code", "charge": 4, "energy_eV": -0.66}, "agreement": {"on_the_sign": "they agree", "spread_eV": 0.34, "spread_as_percent_of_the_mean_size": 41}}, "explaining_quantities": {"about": "These are for the first supercell, and the charges that came out stable, except those whose energy is only an estimate. Each functional relaxes from the last one's structure, and stops once it's predicted to gain under 8 meV more (16 in r²SCAN, after its first step), so distances may be a few hundredths of an Å off its own minimum, or still the last one's. One k-point can split bonds that should be equal, by as much as 6% for a soft centre in a narrow gap, and so a splitting of that size doesn't show a real distortion. A guest's move off its site may be false too. Orbitals are Kohn–Sham ones at the supercell's one k-point, which misses the band edges, and count from that functional's own valence-band top with no correction for the cell's charge, so they aren't transition levels. The nearest atoms needn't all be bonded.", "host_band_edges_on_r²SCAN's_structure_with_the_mean_potentials_aligned": {"r²SCAN": {"valence_band_top_eV": 0.0, "conduction_band_bottom_eV": 2.14}, "HSE06": {"valence_band_top_eV": -0.37, "conduction_band_bottom_eV": 2.69}}, "host_static_permittivity_in_r²SCAN_principal_values": [16.8, 52.2, 52.2], "r²SCAN": {"moments_and_shares": "within VASP's atomic spheres", "by_charge": {"+4": {"nearest_atoms_Å": {"O": [1.68, 1.68, 1.68, 1.69]}, "largest_move_of_a_host_atom_Å": 1.13, "the_cell's_moment_μB": 0, "highest_filled_orbital": {"eV": -0.6, "percent_on_the_guest": 0}, "lowest_empty_orbital": {"eV": 2.16, "percent_on_the_guest": 0}}, "+3": {"is_settled": false, "nearest_atoms_Å": {"O": [1.72, 1.72, 1.72, 1.73]}, "largest_move_of_a_host_atom_Å": 1.05, "percent_of_the_trapped_carrier_on_the_guest": 14}}}, "HSE06": {"moments_and_shares": "Hirshfeld's and Voronoi's, in our DFT code", "by_charge": {"+4": {"is_settled": false, "nearest_atoms_Å": {"O": [1.68, 1.68, 1.68, 1.68]}, "largest_move_of_a_host_atom_Å": 1.17, "the_cell's_moment_μB": 0, "highest_filled_orbital": {"eV": -0.64, "percent_on_the_guest": 0}, "lowest_empty_orbital": {"eV": 3.19, "percent_on_the_guest": 0}}, "+3": {"is_settled": false, "nearest_atoms_Å": {"O": [1.71, 1.72, 1.72, 1.72]}, "largest_move_of_a_host_atom_Å": 1.08, "the_cell's_moment_μB": 1, "moment_on_the_guest_μB": 0.23, "highest_filled_orbital": {"eV": 1.65, "percent_on_the_guest": 22}, "lowest_empty_orbital": {"eV": 3.15, "percent_on_the_guest": 0}}}}, "DD-RSH-CAM": {"moments_and_shares": "Hirshfeld's and Voronoi's, in our DFT code", "by_charge": {"+4": {"is_settled": false, "nearest_atoms_Å": {"O": [1.67, 1.67, 1.67, 1.68]}, "largest_move_of_a_host_atom_Å": 1.17, "the_cell's_moment_μB": 0, "highest_filled_orbital": {"eV": -0.64, "percent_on_the_guest": 0}, "lowest_empty_orbital": {"eV": 3.93, "percent_on_the_guest": 0}}, "+3": {"is_settled": false, "nearest_atoms_Å": {"O": [1.7, 1.7, 1.7, 1.71]}, "largest_move_of_a_host_atom_Å": 1.08, "the_cell's_moment_μB": 1, "moment_on_the_guest_μB": 0.23, "highest_filled_orbital": {"eV": 1.67, "percent_on_the_guest": 22}, "lowest_empty_orbital": {"eV": 3.81, "percent_on_the_guest": 19}}, "+1": {"is_settled": false, "nearest_atoms_Å": {"O": [1.61, 1.65, 2.58], "Ti": [2.6]}, "largest_move_of_a_host_atom_Å": 0.63, "the_cell's_moment_μB": 1, "moment_on_the_guest_μB": 0.01, "highest_filled_orbital": {"eV": 1.44, "percent_on_the_guest": 24}, "lowest_empty_orbital": {"eV": 3.9, "percent_on_the_guest": 1}}}}}, "structure": {"host": {"relaxed_in": "r²SCAN", "relaxed_by": "our DFT code", "cell": {"a": 3.842, "c": 4.483}, "sites": [["Pb", "1a", 0, 0, 0], ["Ti", "1b", 0.5, 0.5, 0.4515], ["O", "1b", 0.5, 0.5, 0.8398], ["O", "2c", 0.5, 0, 0.3487]], "starting_structure": "a measured one from the Crystallography Open Database"}, "defect_in_r²SCAN": {"supercell_vectors_Å": [[7.685, -3.842, 4.483], [3.842, 7.685, -4.483], [-3.842, 7.685, 4.483]], "the_16_nearest_atoms_from_the_guest_by_charge_Å": {"+4": [["O", 1.68, 0.0, 0.01], ["O", 0.0, 1.68, 0.02], ["O", -0.01, -1.68, 0.0], ["O", -1.69, 0.0, 0.0], ["Pb", -0.04, 0.02, -2.82], ["Ti", 2.02, -2.02, 0.36], ["Ti", 2.02, 2.01, 0.42], ["Ti", -2.03, 2.0, 0.4], ["Ti", -2.03, -2.01, 0.39], ["Pb", -0.02, -0.05, 2.94], ["O", 2.0, 1.97, 2.18], ["O", 2.01, -2.04, 2.12], ["O", -2.01, 2.0, 2.15], ["O", -2.0, -2.02, 2.14], ["O", 1.91, -1.92, -2.41], ["O", 1.92, 1.93, -2.43]], "+3, not settled": [["O", 1.7, 0.01, 0.26], ["O", 0.0, 1.7, 0.26], ["O", 0.0, -1.71, 0.25], ["O", -1.71, 0.0, 0.26], ["Pb", -0.03, 0.02, -2.59], ["Ti", 2.01, -2.0, 0.6], ["Ti", -2.01, 2.0, 0.62], ["Ti", -2.01, -2.01, 0.61], ["Ti", 2.0, 2.0, 0.66], ["Pb", -0.03, -0.04, 3.11], ["O", 1.88, -1.83, -2.32], ["O", -1.84, -1.82, -2.37], ["O", 1.88, 1.9, -2.32], ["O", -1.84, 1.9, -2.36], ["O", 1.97, 1.95, 2.41], ["O", -2.01, 2.03, 2.37]]}}}, "notes": {"on all the methods": ["Charges from +4 to 0 were calculated, in a supercell of 60 atoms whose images lie 9.7 Å apart. There, at one mean-value k-point, away from Γ, VASP relaxed 61 defect structures with PBEsol, and then, with r²SCAN, the best at each charge that the defect held. A relaxation stops, often at its first step in the second functional, once it is predicted to gain under 4 meV more in the first or 8 meV in the second (16 after its first step), and that gain is counted. One that runs out of steps may have up to 50 meV left. The size correction (after Kumagai and Oba) uses a static permittivity of 17 to 52 by axis. Of the structures in PBEsol, 24 began from random places, at charges of +4 and +2, and three of these came to no usable end. Where PBEsol left other forms near the best there, the lowest few were relaxed in r²SCAN too. Last, six in PBEsol began from the best structure of a nearby charge. That stage, with its finds carried to nearby charges, lowered the first supercell's own state by 0.16 eV at +2.", "At a charge of +2 at least one starting structure didn't settle, or moved atoms too far out for this cell, and is left out.", "Only its likeliest places and some random ones were calculated, so a lower one may have been missed.", "A guest that takes a host atom's site, and leaves that atom between the others, can count as this defect too, but the search often misses such forms. The values aren't compared with those of the two as separate defects, which may cost less.", "Only the nearest neighbours are listed, so longer bonds may be left out.", "Every value leaves out spin–orbit coupling, which in r²SCAN narrows the host's gap by 0.02 eV (1%).", "The host was relaxed with its symmetry kept. On a coarser k-mesh that both codes took, VASP's gap with the supercell's PAW files differs from our DFT code's in HSE06 by −0.065 eV (−2.1%), and in DD-RSH-CAM by −0.062 eV (−1.7%). The conduction-band bottom is set by our DFT code's gap, so depths below it from VASP's cells would change by as much against VASP's own.", "DD-RSH-CAM's share of exact exchange comes from the electronic permittivity in r²SCAN, and wasn't made self-consistent. Fitted to the screening in the random-phase approximation on r²SCAN's bands, its inverse range is 1.40 Å⁻¹.", "The search can still miss a lower structure. In 91 settled defects of a random sample, twelve further random starting structures at each charge that they held lowered the least energy at some Fermi level by over 0.1 eV in 11, in r²SCAN's first supercell. The median of those falls was 0.4 eV (17% of the gap), and the largest 1.9 eV. Counting unstable charges too, 27 of 424 states fell by over 0.1 eV. This record's values include no such further random structures.", "At a charge of +2, the stage with random starts replaced the search's earlier state, for a gain of under 0.5 eV. That earlier state didn't go on to any larger supercell or hybrid, where it could be the lower. ", "To scale any error here, 0.1 eV is 3.3% of this crystal's gap in HSE06. The tests and other runs of ours that the methods' notes cite mostly used earlier builds of the programs."], "on r²SCAN": ["Aligned by the mean electrostatic potential, HSE06's valence-band top lies 0.37 eV below r²SCAN's, and its conduction-band bottom 0.55 eV above r²SCAN's, whose gap is 2.14 eV with the supercell's settings. Unless it is said below, a deep level stays put while those edges move, so its depth changes by that edge's shift.", "With r²SCAN, VASP also relaxed the states that are stable or nearly so in a larger supercell, of 115 atoms whose images lie 12.2 Å apart, and corrected them likewise. That changed their energies by −0.13 eV at +4, −0.05 eV at +3 with the electron trapped and +0.11 eV at +2. The results include those changes, while the structures and the relaxation that follows a capture are the first cell's. Any other charge takes the change of the nearest one that was repeated without a trapped carrier. Counting from the valence-band top, the first cell alone gave (+4/+3) at 2.23 eV; (+3/+1) not settled; (+1/0) not settled. Not all of that is settled. A still larger cell might move the formation energy by up to as much again, either way.", "It isn't known whether the defect can turn negative.", "At a charge of +4, it has 4 O at 1.68 Å, and one Pb atom has moved 1.1 Å away from it. At a charge of +3 the defect has the localised electron. 37% of its orbital is on one Pb, with 14% on one Si nearby. The Pb's 7 bonds to O, of 2.52 to 2.76 Å, change by between −0.12 and +0.22 Å. The Pb moves 0.19 Å relative to those neighbours.", "At a charge of +2 it or the atoms near it can rearrange, but the best such structure that was found misses being stable by 0.25 eV where it comes nearest: it has 4 O at 1.72 to 1.82 Å, and one Pb atom has moved 1.0 Å away from it.", "From its element at 0 K, whatever else that would form, it costs 3.77 eV less.", "The following capture's numbers are only for information, and aren't settled, since the energy of one of its two charges isn't. At a charge of +3 the defect can capture a hole from the valence-band top, which frees 2.32 eV. The atoms then move, by 3.3 amu^½ Å in mass-weighted distance, and give 0.98 eV to phonons, so the emission peaks at 1.34 eV. Of that relaxation, 0.30 eV is the correction for the cell's size, mostly for the ions' polarisation beyond it. The motion and its forces are only those within the cell. By the forces that set off that motion, the phonons' mean energy is 54 meV, and so the Huang–Rhys factor is 18. That makes the band 0.54 eV wide at half its height in the cold, and 0.61 eV at 300 K. The two states' parabolas cross 0.46 eV up, which is the classical barrier to capture without light. Any error in HSE06's gap passes into these energies.", "These further numbers aren't settled. By r²SCAN's own states, at +4, +3, +2, +1 and 0, without the trapped one, the metastable (+3/+2) lies 1.47 eV below the conduction-band bottom, the metastable (+1/0) lies 0.95 eV below the conduction-band bottom, (+4/+2) lies 0.29 eV below the conduction-band bottom and (+2/+1) lies 1.62 eV inside the conduction band.", "At a charge of +3 the electron is loosely trapped. In our tests such ones came out up to 1.1 eV deeper than in HSE06, so that charge's energy and levels aren't settled. Whether a charge more negative than +3 is stable isn't known, since that turns on an energy that this method can't give.", "These numbers aren't settled, and are only for information. With the Fermi level at the valence-band top, the formation energy came out at −1.02 eV at a charge of +3, 1.94 eV or less at +2, 4.95 eV or less at +1 and 8.00 eV or less at 0. A bound isn't a run's energy, but that of the next charge with a weakly bound carrier added. A localised carrier's energy is from an orbital of the distorted cell without it, and moves with its band edge from r²SCAN to HSE06. Counted from the valence-band top, the runs put the level (+4/+3) at 2.32 eV.", "O₂ is taken as no richer than at 1000 K and 1 bar, and all else is at 0 K. With the Fermi level less than 0.83 eV above the valence-band top its energy is below zero, so it would form until it had pushed the Fermi level back.", "The size correction reaches 1.6 eV in the first supercell, so the energy at a charge of +4 is less sure. In such a compound of Pb and Ti, HSE06's gap may be too wide as well as too narrow, and the levels' depths err with it. The edges' error also passes into the formation energies of charged states, and of those with a shallow or localised carrier.", "The chemical potentials rest on energies at 0 K in r²SCAN, by our DFT code, of the elements, the host and any competing phases, each relaxed within its symmetry and searched for lower magnetic states in small cells. Those phases were picked from lists of known and predicted crystals by earlier calculations and learned potentials' estimates, so one may have been missed. Unmeasured cells that seem to be only the host with a little of the guest weren't counted."], "on HSE06": ["Our DFT code then relaxed the perfect cell and six of the defect's structures in HSE06, on the same lattice. The perfect cell's atoms moved by up to 0.04 Å, which gained 0.22 eV, and the defect's structures were given the same moves beforehand. The valence-band top and the gap of 3.12 eV are HSE06's by our DFT code for the crystal's own cell, whose atoms were relaxed likewise, but on a k-mesh and with its symmetry kept. That widened the gap by 0.06 eV.", "At each structure's end our DFT code searched for a lower electronic state, with the net spin free. The atoms were held in that search, so it can miss a state that is lower only once they have moved. For the states that count it found none more than 0.03 eV lower.", "With r²SCAN, VASP also relaxed the states that are stable or nearly so in a larger supercell, of 115 atoms whose images lie 12.2 Å apart, and corrected them likewise. That changed their energies by −0.13 eV at +4, −0.05 eV at +3 and +0.11 eV at +2. HSE06 wasn't run in that cell, and its energies at those charges are given the same changes. Any other charge takes the change of the nearest one that was repeated without a trapped carrier. Where its own electron is spread and not trapped, that state takes the change of the one without it.", "As the Fermi level rises through the gap, the defect's charge seems to go from +4 to +3, then +2, then +1, then 0. (+4/+3) lies 2.26 eV above the valence-band top and 0.86 eV below the conduction-band bottom. (+3/+2) isn't settled: at a charge of +2, a further electron may well be held like the one before it, but this method can't show by how much. (+2/+1) isn't settled: at a charge of +2, a further electron may well be held like the one before it, but this method can't show by how much. (+1/0) isn't settled: at a charge of +1, a further electron may well be held like the one before it, but this method can't show by how much. It isn't known whether the defect can turn negative.", "Counting from the valence-band top, the study from r²SCAN's energies, in HSE06's gap of 3.06 eV on r²SCAN's structure, has (+4/+3) at 2.32 eV; (+3/+2) not settled; (+2/+1) not settled; (+1/0) not settled. That study's energy at a charge of +3 isn't plain r²SCAN's, whose self-interaction tends to spread a carrier. The trapped electron's energy is taken from its orbital, as calculated in the same structure without that carrier. Not all of that study's levels are settled.", "At a charge of +3, with one unpaired electron and 57% of the atoms' spin on one Pb and one Si, it has 4 O at 1.72 Å, and one Pb atom has moved 1.1 Å away from it. At a charge of +4, it has 4 O at 1.68 Å, and one Pb atom has moved 1.2 Å away from it.", "At a charge of +2 it can rearrange, but the best such structure that was found misses being stable by 0.66 eV where it comes nearest: it has 4 O at 1.72 to 1.82 Å, and one Pb atom has moved 1.0 Å away from it.", "The defect's own relaxation in HSE06 gained 0.04 eV at +4, 0.03 eV at +3, 0.04 eV at +2, 1.43 eV at +1 and 0.04 eV at 0. With self-interaction taken out, the study in r²SCAN traps an electron 0.74 eV from the conduction-band bottom, at a charge of +3. Methods can differ by half an eV or more on such a carrier, even on one structure.", "At a charge of +3 the defect can capture a hole from the valence-band top, which frees 2.26 eV. The atoms then move, by 3.4 amu^½ Å in mass-weighted distance, and give 0.93 eV to phonons, so the emission peaks at 1.33 eV. Of that relaxation, 0.17 eV is the correction for the cell's size, mostly for the ions' polarisation beyond it. The motion and its forces are only those within the cell. By the forces that set off that motion, the phonons' mean energy is 55 meV, and so the Huang–Rhys factor is 17. That makes the band 0.53 eV wide at half its height in the cold, and 0.60 eV at 300 K. The two states' parabolas cross 0.47 eV up, which is the classical barrier to capture without light. Any error in HSE06's gap passes into these energies. Stiff modes rule the phonons' mean energy, so the Huang–Rhys factor is a lower bound. This hybrid's light, as it's calculated here, wasn't checked against measurement.", "These further numbers aren't settled. By HSE06's own states, at +4, +3, +2, +1 and 0, (+2/+1) lies 0.30 eV inside the conduction band, (+1/0) lies 0.43 eV inside the conduction band and (+3/+2) lies 0.56 eV inside the conduction band.", "In such a compound of Pb and Ti, HSE06's gap may be too wide as well as too narrow, and the levels' depths err with it."], "on DD-RSH-CAM": ["Our DFT code then relaxed the perfect cell and six of the defect's structures in DD-RSH-CAM, on the same lattice. The perfect cell's atoms moved by up to 0.05 Å, which gained 0.43 eV, and the defect's structures were given the same moves beforehand. The valence-band top and the gap of 3.86 eV are DD-RSH-CAM's by our DFT code for the crystal's own cell, whose atoms were relaxed likewise, but on a k-mesh and with its symmetry kept. That widened the gap by 0.10 eV. DD-RSH-CAM's share of exact exchange falls from 100% at short range to 17% at long range, which is the inverse of the crystal's electronic permittivity, and is half way between at 0.3 Å. Where a band edge is made of d levels whose shell isn't full, DD-RSH-CAM's gap can be far too wide: by 1 to 3 eV in the monoxides from MnO to NiO (Liu et al., 2020, J. Phys.: Condens. Matter 32, 015502). In our tests it is 0.7 eV too wide in TiO₂, whose shell is empty, and in LiCoO₂, whose cobalt has no moment, it is 6.5 eV where HSE06 gives 4.2.", "At each structure's end our DFT code searched for a lower electronic state, with the net spin free. The atoms were held in that search, so it can miss a state that is lower only once they have moved. For the states that count it found none more than 0.03 eV lower.", "With r²SCAN, VASP also relaxed the states that are stable or nearly so in a larger supercell, of 115 atoms whose images lie 12.2 Å apart, and corrected them likewise. That changed their energies by −0.13 eV at +4, −0.05 eV at +3 and +0.11 eV at +2. DD-RSH-CAM wasn't run in that cell, and its energies at those charges are given the same changes. Any other charge takes the change of the nearest one that was repeated without a trapped carrier. Where its own electron is spread and not trapped, that state takes the change of the one without it.", "As the Fermi level rises through the gap, the defect's charge seems to go from +4 to +3, then +1, then 0. (+4/+3) lies 2.55 eV above the valence-band top and 1.31 eV below the conduction-band bottom. (+3/+1) isn't settled: at a charge of +2, a further electron may well be held like the one before it, but this method can't show by how much. Whatever that state's energy, the charges +3 and +1 cross 3.71 eV above the valence-band top and 0.15 eV below the conduction-band bottom. The charge of +1 may not be stable at all, since the state at a charge of +2 may lie lower. (+1/0) isn't settled: at a charge of 0, a further electron may well be held like the one before it, but this method can't show by how much. It isn't known whether the defect can turn negative.", "Counting from the valence-band top, the study from r²SCAN's energies, in HSE06's gap of 3.1 eV, has (+4/+3) at 2.32 eV; (+3/+2) not settled; (+2/+1) not settled; (+1/0) not settled. That puts (+4/+3) 0.74 eV below HSE06's conduction-band bottom. That study's energy at a charge of +3 isn't plain r²SCAN's, whose self-interaction tends to spread a carrier. The trapped electron's energy is taken from its orbital, as calculated in the same structure without that carrier. Not all of that study's levels are settled.", "At a charge of +3, with one unpaired electron and 58% of the atoms' spin on one Pb and one Si, it has 4 O at 1.70 Å, and one Pb atom has moved 1.1 Å away from it. At a charge of +1, with one unpaired electron and 82% of the atoms' spin on one Ti, it has 2 O at 1.61 to 1.65 Å. At a charge of +4, it has 4 O at 1.67 Å, and one Pb atom has moved 1.2 Å away from it.", "At a charge of +2 it can rearrange, but the best such structure that was found misses being stable by 0.23 eV where it comes nearest: it has 4 O at 1.70 to 1.81 Å, and one Pb atom has moved 1.0 Å away from it.", "The defect's own relaxation in DD-RSH-CAM gained 0.08 eV at +4, 0.08 eV at +3, 0.09 eV at +2, 1.77 eV at +1 and 0.09 eV at 0. With self-interaction taken out, the study in r²SCAN traps an electron 0.74 eV from the conduction-band bottom, at a charge of +3. Methods can differ by half an eV or more on such a carrier, even on one structure.", "At a charge of +3 the defect can capture a hole from the valence-band top, which frees 2.55 eV. The atoms then move, by 3.5 amu^½ Å in mass-weighted distance, and give 1.01 eV to phonons, so the emission peaks at 1.54 eV. Of that relaxation, 0.19 eV is the correction for the cell's size, mostly for the ions' polarisation beyond it. The motion and its forces are only those within the cell. By the forces that set off that motion, the phonons' mean energy is 56 meV, and so the Huang–Rhys factor is 18. That makes the band 0.56 eV wide at half its height in the cold, and 0.63 eV at 300 K. The two states' parabolas cross 0.58 eV up, which is the classical barrier to capture without light. Any error in DD-RSH-CAM's gap passes into these energies. Stiff modes rule the phonons' mean energy, so the Huang–Rhys factor is a lower bound. This hybrid's light, as it's calculated here, wasn't checked against measurement.", "These further numbers aren't settled. By DD-RSH-CAM's own states, at +4, +3, +2, +1 and 0, (+3/+2) lies 0.08 eV inside the conduction band, and (+1/0) lies 0.30 eV inside the conduction band."]}, "run_times": ["HSE06 single point, with a search for lower states, in our DFT code, 2 runs (60 to 61 atoms): 272 to 396 s each on 8 vCPUs (AMD EPYC, Intel Xeon).", "HSE06 relaxation, with a search for lower states, in our DFT code, 8 runs (60 to 61 atoms): 192 to 2,202 s each on 8 vCPUs (AMD EPYC, Intel Xeon).", "HSE06 band edges of the host in our DFT code (5 atoms): 8 s on 16 vCPUs (AMD EPYC).", "HSE06 relaxation of the host's own cell in our DFT code (5 atoms): 46 s on 8 vCPUs (Intel Xeon).", "HSE06 band edges of the host in our DFT code (5 atoms): 23 s on 8 vCPUs (Intel Xeon).", "DD-RSH-CAM single point, with a search for lower states, in our DFT code, 2 runs (60 to 61 atoms): 433 to 456 s each on 8 vCPUs (AMD EPYC, Intel Xeon).", "DD-RSH-CAM relaxation, with a search for lower states, in our DFT code, 8 runs (60 to 61 atoms): 430 to 4,404 s each on 8 vCPUs (AMD EPYC, Intel Xeon).", "DD-RSH-CAM band edges of the host in our DFT code (5 atoms): 13 s on 16 vCPUs (AMD EPYC).", "DD-RSH-CAM relaxation of the host's own cell in our DFT code (5 atoms): 74 s on 8 vCPUs (Intel Xeon).", "DD-RSH-CAM band edges of the host in our DFT code (5 atoms): 29 s on 8 vCPUs (AMD EPYC).", "HSE06 single point of a reference in our DFT code (2 atoms): 11 s on 8 vCPUs (AMD EPYC).", "r²SCAN single point, with a search for lower states, in our DFT code, 3 runs (60 to 61 atoms): 56 to 127 s each on 8 vCPUs (Intel Xeon).", "r²SCAN single point of a reference in our DFT code (2 atoms): 3 s on 8 vCPUs (AMD EPYC)."]}